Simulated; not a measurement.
{"formula": "Mg4Rh2PdAg", "space_group": "R-3m", "property": "relaxed structure and formation energy", "method": {"name": "r²SCAN", "program": "dft", "known_error": "On alloys and other crystals with few anions or none in our tests, it missed measured formation enthalpies by 0.05 eV per atom and volumes by 1.5% on average. Its competing phases and elements may have used any of our builds. Put on one zero, their energies agreed within 0.13 meV per atom in nine of ten, but about one magnetic run in fifty ended in another state."}, "notes": ["A learned potential took the relaxation's first steps, and DFT finished it. No distortion of lower symmetry was looked for, except any that an order of spins or orbitals brings, so the crystal may be unstable against one.", "The hull is built from a list of measured and predicted phases of these elements, in the same method. Most of those were relaxed by a learned potential and then loosely by DFT, which in a few left the potential's cell as it was.", "In our tests the cohesive energies of 22 transition metals missed by 0.4 eV per atom on average, and a compound carries its elements' errors in proportion.", "The states at the Fermi level are averaged over about 0.1 eV.", "A label such as Mg1 counts that element's sites, in the structure's order.", "The formation energy is relative to hcp Mg, fcc Rh, fcc Pd (ferromagnetic in r²SCAN, unlike the real metal; the moments lower that metal by about 10 meV per Pd atom) and fcc Ag.", "Our list of phases has no other structure of this formula, so none was compared."], "values": {"formation_energy_eV_per_atom": -0.504, "energy_above_hull_meV_per_atom": 9, "cohesive_energy_eV_per_atom": 3.59, "band_gap_eV": 0.0, "states_at_fermi_level_per_eV_per_atom": 0.25, "unenhanced_sommerfeld_coefficient_mJ_per_K2_per_mol_of_atoms": 0.58, "density_g_per_cm3": 6.92, "volume_Å3_per_atom": 15.52, "magnetic_order": "none", "dimensions_of_bonding": 3, "is_polar": false, "nearest_neighbours_Å": {"Mg–Pd": 2.66, "Mg–Rh": 2.69, "Mg–Ag": 2.74}, "neighbours": {"Mg1": "1 Pd at 2.66 Å, 4 Rh (3 at 2.69 and 1 at 2.74 Å), 3 Ag at 2.74 Å and 6 Mg (3 at 3.14 and 3 at 3.21 Å)", "Mg2": "4 Rh (1 at 2.70 and 3 at 2.75 Å), 3 Pd at 2.70 Å, 1 Ag at 2.77 Å and 6 Mg (3 at 3.08 and 3 at 3.14 Å)", "Rh": "8 Mg at 2.69 to 2.75 Å, 3 Ag at 3.12 Å and 3 Pd at 3.16 Å", "Pd": "8 Mg (2 at 2.66 and 6 at 2.70 Å) and 6 Rh at 3.16 Å", "Ag": "8 Mg (6 at 2.74 and 2 at 2.77 Å) and 6 Rh at 3.12 Å"}, "lowest_mixture_of_other_formulas": [{"formula": "Mg3Rh2Ag", "space_group": "Cmmm", "share_of_atoms": 0.375, "formation_energy_eV_per_atom": -0.437, "structure_is_from": "Alexandria"}, {"formula": "Mg3RhPd2", "space_group": "Cmmm", "share_of_atoms": 0.375, "formation_energy_eV_per_atom": -0.676, "structure_is_by_analogy": true}, {"formula": "Mg2RhAg", "space_group": "P4/mmm", "share_of_atoms": 0.25, "formation_energy_eV_per_atom": -0.382, "structure_is_from": "OQMD"}], "energy_above_that_mixture_meV_per_atom": 9}, "structure": {"cell": {"a": 4.445, "c": 21.763}, "sites": [["Mg", "6c", 0, 0, 0.1225], ["Mg", "6c", 0, 0, 0.3725], ["Rh", "6c", 0, 0, 0.2486], ["Pd", "3a", 0, 0, 0], ["Ag", "3b", 0, 0, 0.5]], "relaxed_in": "r²SCAN", "before_relaxation": {"source": "a calculated one from the Alexandria database", "space_group": "R-3m", "cell": {"a": 4.486, "c": 22.002}, "sites": [["Mg", "6c", 0, 0, 0.1224], ["Mg", "6c", 0, 0, 0.3725], ["Rh", "6c", 0, 0, 0.2486], ["Pd", "3a", 0, 0, 0], ["Ag", "3b", 0, 0, 0.5]]}}, "notes_on_the_results": {"notes": ["No lower state came from starting with parallel spins."]}, "run_times": {"relaxation_and_ground_state": ["The learned potential PET-MAD, first guess at the structure, which DFT may not use (8 atoms): 11 s on 4 vCPUs (Intel Xeon).", "r²SCAN single point, 5 runs (8 atoms): from 6 s (256 k-points, light settings) to 13 s (864 k-points) on 4 vCPUs (AMD EPYC), summing to 49 s.", "r²SCAN relaxation (8 atoms, 338 k-points, 5 steps): 16 s on 4 vCPUs (AMD EPYC).", "r²SCAN relaxation (8 atoms, 864 k-points, 4 steps): 11 s on 16 vCPUs (AMD EPYC).", "r²SCAN single point with band energies (8 atoms, 392 k-points, bands at 180 k-points): 15 s on 4 vCPUs (AMD EPYC).", "Together these used 9.0 vCPU-minutes."]}}